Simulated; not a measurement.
{"formula": "Sr2P6O17", "space_group": "P2_1", "property": "point defect", "of": {"defect": "Cl on O's site", "site": ["O", "2a", 0.4564, 0.5155, 0.5623]}, "method": {"name": "r²SCAN supercell at one k-point, searched from several starting structures in PBEsol, corrected for its size, and set against HSE06's band edges", "program": "VASP 6.6.1, with our DFT code for the band edges and the permittivity, and pydefect 0.10.1 for the correction"}, "notes": ["Charges from +1 to −1 were calculated, in a supercell of 100 atoms whose images lie 8.7 Å apart. There, at one mean-value k-point, away from Γ, VASP relaxed 13 defect structures with PBEsol, and then, with r²SCAN, the best at each charge that the defect held. A relaxation stops, often at its first step in the second functional, once it is predicted to gain under 4 meV more in the first or 8 meV in the second, and that gain is counted. One that runs out of steps may have up to 50 meV left. The size correction (after Kumagai and Oba) uses a static permittivity of 5.6 to 7.1 by axis. Of three sites it is on the one that is lowest at a charge of +1, by 0.19 and 1.63 eV in PBEsol. Its other charges were started only there, and on another site its levels may differ. Of the 17 sites that O has, only three were calculated.", "The remaining notes are on the crystal's structure and ground state.", "The gap in r²SCAN is typically 20 to 30% too narrow, by our tests."], "caution": "Some of these results are doubtful; see the notes after them.", "structure": {"cell": {"a": 7.189, "b": 13.318, "c": 7.204, "beta": 105.33}, "sites": [["Sr", "2a", 0.19, 0, 0.3784], ["Sr", "2a", 0.2155, 0.7143, 0.6716], ["P", "2a", 0.0134, 0.7799, 0.1016], ["P", "2a", 0.2425, 0.4595, 0.0228], ["P", "2a", 0.2592, 0.4911, 0.4466], ["P", "2a", 0.318, 0.2695, 0.4985], ["P", "2a", 0.3243, 0.9666, 0.8817], ["P", "2a", 0.34, 0.1811, 0.8839], ["O", "2a", 0.079, 0.8212, 0.3], ["O", "2a", 0.0946, 0.552, 0.4727], ["O", "2a", 0.1238, 0.1846, 0.8908], ["O", "2a", 0.1443, 0.5239, 0.8617], ["O", "2a", 0.1464, 0.7505, 0.9882], ["O", "2a", 0.1521, 0.3537, 0.031], ["O", "2a", 0.1693, 0.1924, 0.4134], ["O", "2a", 0.2064, 0.3754, 0.4618], ["O", "2a", 0.2269, 0.979, 0.0359], ["O", "2a", 0.2553, 0.5065, 0.2223], ["O", "2a", 0.2469, 0.9033, 0.7091], ["O", "2a", 0.3517, 0.076, 0.7856], ["O", "2a", 0.3634, 0.2614, 0.7338], ["O", "2a", 0.4564, 0.5155, 0.5623], ["O", "2a", 0.455, 0.435, 0.0198], ["O", "2a", 0.479, 0.1921, 0.0709], ["O", "2a", 0.4942, 0.7748, 0.5459]], "relaxed_in": "r²SCAN", "starting_structure": "a measured one from the Crystallography Open Database"}, "values": {"host_band_gap_eV": 7.49, "stable_charges": [1, -1], "transition_levels": [{"charges": "+1/-1", "above_valence_band_eV": 4.26, "below_conduction_band_eV": 3.23}], "formation_energy_with_fermi_level_at_valence_band_top_eV": {"+1": -2.12, "0": 2.58, "-1": 6.4}, "formation_energy_with_fermi_level_in_mid_gap_eV": 1.63, "growth_for_these_energies": {"favours_the_defect": "most", "chemical_potentials_from_elements_at_0_K_eV": {"Cl": -1.2, "O": -3.02}, "in_equilibrium_with": ["Cl₂ gas at 1000 K and 1 bar", "elemental P", "solid SrP₂O₆ from the Materials Project"]}, "capture_of_a_carrier": {"charge_before": -1, "captures": "hole", "zero_phonon_line_eV": 3.82, "relaxation_energy_eV": 1.74, "mean_phonon_energy_meV": 55, "huang_rhys_factor": null, "classical_barrier_to_nonradiative_capture_eV": 0.63, "emission_peak_if_radiative_eV": 2.09, "emission_width_at_300_K_eV": 0.82}}, "ground_state": {"method": "r²SCAN", "program": "our DFT code", "energy_above_hull_meV_per_atom": 0, "magnetic_order": "none"}, "notes_on_the_results": {"notes": ["Aligned by the mean electrostatic potential, HSE06's valence-band top lies 0.85 eV below r²SCAN's, and its conduction-band bottom 0.37 eV above r²SCAN's, whose gap is 6.26 eV with the supercell's settings. Unless it is said below, a deep level stays put while those edges move, so its depth changes by that edge's shift.", "The level (+1/−1) takes more than one electron at once (negative U), and there the charge 0 lies 0.43 eV higher.", "At a charge of +1, it has 1 P at 1.99 Å and 1 Sr at 2.90 Å, where O had 1 P at 1.48 Å and 1 Sr at 2.47 Å, and lies 0.4 Å off the site. At a charge of −1, it has 2 Sr at 2.68 to 2.75 Å and 7 O at 2.91 to 3.26 Å, where O had 1 P at 1.48 Å, 1 Sr at 2.47 Å and 4 O at 2.50 to 3.27 Å (of which 1 P is now 3.33 Å away), and lies 0.8 Å off the site, and one P atom has moved 1.4 Å away from the defect's site.", "At a charge of −1 the defect can capture a hole from the valence-band top, which frees 3.82 eV. The atoms then move, by 10.1 amu^½ Å in mass-weighted distance, and give 1.74 eV to phonons, so the emission peaks at 2.09 eV. Of that relaxation, 0.37 eV is the correction for the cell's size, mostly for the ions' polarisation beyond it. The motion and its forces are only those within the cell. By the forces that set off that motion, the phonons' mean energy is 55 meV, and so the Huang–Rhys factor is 32. That makes the band 0.73 eV wide at half its height in the cold, and 0.82 eV at 300 K. The two states' parabolas cross 0.63 eV up, which is the classical barrier to capture without light. Any error in HSE06's gap passes into these energies. This capture is at the level (0/−1), 3.82 eV above the valence-band top and 3.66 eV below the conduction-band bottom. That isn't among the levels above, since the state at a charge of 0 misses being stable by 0.43 eV where it comes nearest. In that state, with one unpaired electron and 86% of the atoms' spin on one P, one Cl and one O, it has 1 P at 2.33 Å and 2 Sr at 2.78 to 2.93 Å, where O had 1 P at 1.48 Å and 1 Sr at 2.47 Å, and lies 0.9 Å off the site. Stiff modes rule the phonons' mean energy, and far softer ones the atoms' motion, so that Huang–Rhys factor can't be trusted. The hole is taken from its band's edge, though by this method it first traps itself in this crystal, by 1.26 eV, which would lower the zero-phonon line by as much. In our tests in GaN, this method's emission peaks were 0.15 to 0.9 eV too low.", "Cl₂ and O₂ are taken as no richer than at 1000 K and 1 bar, and all else is at 0 K. With the Fermi level less than 2.12 eV above the valence-band top, or less than 1.09 eV below the conduction-band bottom, its energy is below zero, so it would form until it had pushed the Fermi level back.", "Only the nearest neighbours are listed, so longer bonds may be left out. HSE06 often makes so wide a gap too narrow, by a few tenths of an eV or, in the widest, by over 2 eV, so levels may lie further from one edge or both than is given, and one just inside the true gap may be missed. The edges' error also passes into the formation energies of charged states, and of those with a shallow or localised carrier."], "on_the_method": {"known_error": "Twenty donors' levels were 0.15 eV from measured ones on average, but the seven deeper than 0.1 eV were 0.4 off and the worst 1.4; formation energies were 0.5 eV off for Schottky and Frenkel pairs, nearly all in halides, and a like calculation of neutral oxygen vacancies was 0.8 eV off."}}, "run_times": {"this_property": ["Our DFT code, r²SCAN single point (50 atoms, 20 k-points): 15 s on 16 vCPUs (AMD EPYC).", "Our DFT code, HSE06 single point with band energies (50 atoms, 12 k-points, bands at 1 k-point): 4.1 min on 32 vCPUs (AMD EPYC).", "Our DFT code, r²SCAN single point with band energies (50 atoms, 32 k-points, bands at 4 k-points): 25 s on 16 vCPUs (AMD EPYC).", "Our DFT code, r²SCAN DFPT Γ-point phonons, permittivity and Born charges with their ground state (50 atoms, 20 k-points, further k-points of its own for the field's response): 7.2 min on 16 vCPUs (AMD EPYC).", "pydefect, finite-size charge corrections, 13 runs: 2 to 3 s each on 4 vCPUs (AMD EPYC), summing to 35 s.", "Its runs, timed or not, include those on the perfect crystal, and any on an element, but not those behind its hull of competing phases."]}}